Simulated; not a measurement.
{"formula": "Sc(SH)S", "space_group": "Cmc2_1", "property": "refractive index and optical absorption", "method": {"name": "r²SCAN+rVV10 by independent particles, moved to HSE06's gap, without excitons, local fields, phonons or spin–orbit coupling", "program": "dft", "known_error": "In our tests on 54 crystals with direct gaps over 1.2 eV, it missed the refractive index measured below the gap by 3% on average, while Abbe numbers were about a quarter too high, and absorption near the edge was often only half the measured."}, "notes": ["Local fields would lower the index and the absorption most for light polarised perpendicular to its layers. In our tests on four layered semiconductors, that index less the one within the layers was 0.2 to 0.6 too high, so a large birefringence may be half the real one, and a small one many times too small or of the wrong sign.", "The onsets share the error of HSE06's gap. In our tests on 150 semiconductors to which it gave 1 to 4 eV, HSE06 missed the measured gap by 0.3 eV on average, and was up to about 1 eV too narrow in ionic ones.", "Coordinates of k are in the reciprocal axes of the conventional cell.", "The remaining notes are on the crystal's structure and ground state.", "The gap in r²SCAN+rVV10 is typically 20 to 30% too narrow, by our tests."], "caution": "Some of these results are doubtful; see the notes after them.", "values": {"refractive_index_at_long_wavelengths": 2.29, "electronic_permittivity": 5.22, "refractive_index_at_589_nm": 2.44, "refractive_index_at_589_nm_by_polarisation": {"along a": 2.42, "along b": 2.3, "along c": 2.6}, "birefringence_at_long_wavelengths": 0.203, "birefringence_at_589_nm": 0.303, "abbe_number": null, "onset_of_direct_absorption_at_1_per_μm_eV": 3.04, "onset_above_band_gap_eV": 0.76, "onset_of_direct_absorption_at_10_per_μm_eV": 3.39, "direct_absorption_at_589_nm_per_μm": 0, "efficiency_of_an_ideal_solar_cell_0.5_μm_thick_by_direct_absorption_percent": 3.3}, "structure": {"cell": {"a": 3.745, "b": 16.595, "c": 5.087}, "sites": [["Sc", "4a", 0, 0.1898, 0], ["H", "4a", 0, 0.4443, 0.2763], ["S", "4a", 0, 0.2002, 0.5011], ["S", "4a", 0, 0.4171, 0.5266]], "relaxed_in": "r²SCAN+rVV10", "starting_structure": "a calculated one, made by putting other elements into a structure from the Materials Project or the Crystallography Open Database and relaxing it with the learned potential PET-OMat"}, "ground_state": {"method": "r²SCAN+rVV10", "program": "dft", "energy_above_hull_meV_per_atom": 29, "magnetic_order": "none"}, "notes_on_the_results": {"notes": ["Every transition is moved up by 0.72 eV, which makes the least direct gap 2.84 eV, as in HSE06. The band gap in HSE06 is 2.28 eV, and without phonons nothing is absorbed between the two.", "The transition across r²SCAN+rVV10's least direct gap, at the zone-boundary point k = (0, 1, 0), is forbidden or nearly so: its Kane energy 2|p|²/m is under 0.01 eV. The first transition at that point whose mean Kane energy is 1 eV or more lies 0.22 eV higher.", "Some polarisation reaches 1 per μm at 2.96 eV, and at 3.39 eV all of them do, a spread of 0.43 eV. By axis, it is first reached at 3.39 eV along a, 3.25 eV along b and 2.96 eV along c.", "Up to 10 eV, the mean ε₂, smoothed by 0.1 eV, has peaks of 6.8 at 4.0 eV, 5.9 at 6.2 eV and 4.2 at 8.1 eV.", "The mean index rises by 0.1514 from 656 to 486 nm, for an Abbe number of 9.5, which doesn't count, since with phonons the crystal would absorb some of that light across its indirect gap.", "Sunlight (AM1.5G) offers 9.3 mA/cm² above the band gap of 2.28 eV, of which a film 500 nm thick on a mirror, with no reflection at its front, absorbs 1.9 by direct transitions. With only the radiative loss of a perfect absorber with that gap, a film's efficiency would be 3.3%. With so indirect a gap a real film also absorbs with a phonon's help, as silicon does, and could be far more efficient."]}, "run_times": {"this_property": ["HSE06 single point with band energies (8 atoms, 72 k-points, bands at 3 k-points): 14 s on 16 vCPUs (Intel Xeon).", "r²SCAN+rVV10 single point with independent-particle optics (8 atoms, 144 k-points, 66 bands, k·p interpolation between the k-points): 61 s on 4 vCPUs (Intel Xeon).", "r²SCAN+rVV10 single point with independent-particle optics (8 atoms, 144 k-points, 1 k-point for the optics, 24 empty bands): 44 s on 4 vCPUs (Intel Xeon).", "Together these used 11 vCPU-minutes."]}}